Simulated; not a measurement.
{"guest": "P", "face": "TiN(100)", "about": "P on the face and between the atoms under it. That bears on whether it gathers at the face of a growing film of TiN, or is buried in it.", "coverage": "1 P atom in the cell, or 1.4 on each nm²", "method": "Plane-wave PAW DFT in VASP 6.6.1, with its usual datasets at 450 eV. rev-vdW-DF2 made the structures, from the proposals of the learned potential PET-MAD. RPBE, BEEF-vdW and r²SCAN+rVV10 are single points on those, with all lengths scaled to each one's own lattice. The face is an ideal one, in a small cell with no other defect, and energies are electronic unless they say otherwise. The slab is Ti48N48, 10.6 Å thick with its lowest 32 atoms held, in a cell of 0.72 nm² by 24.1 Å. Its k-mesh is 3×3 for structures and 4×4 shifted for energies, which are extrapolated from a Gaussian smearing of 0.2 eV, and have a dipole correction. The slab's runs have no spin, and each state was tested for a magnet from one start in rev-vdW-DF2. Against rev-vdW-DF2's, lengths are +1.1% in RPBE, +0.6% in BEEF-vdW, +0.0% in r²SCAN+rVV10. A depth is measured from the surface that a ball of radius 4 Å traces as it rolls over the film's nuclei. An atom is on the face where that is negative, shallow down to 2.15 Å, and deep from there to 4.3 Å.", "search": "PET-MAD relaxed 53 starts of the atom, on the face and under it, and found 7 minima that leave the other atoms on their sites. DFT relaxed the lowest few of each zone, and also started in up to three shallow holes where PET-MAD has no minimum. A zone's state is the lowest that ended there. Any structure in which whole planes of the film had slid was set aside, even if lower, since these values are for the unfaulted film. PET-MAD then tried 96 bands between near minima, and 48 pushes of the atom. A top is the highest saddle that DFT converged on the lowest route that was found between two states, and was followed down on both sides. A route may begin at any site on the face whose depth is less than −0.8 Å, since moves along the face are taken to be easier. A lower state or route may exist, and a hop this near the face needn't have the bulk's barrier. Last, as a test, each buried state with a film atom over 0.6 Å off its clean site was shaken at random, by about 0.08 Å an atom, and relaxed again. One such shake can miss an unstable state.", "known_errors": ["Our check against measurements, mostly quoted ones, had only lone atoms in pure metals, with no halogen and only two on a lattice site. It added the interstitials' zero-point energies. For the deepest H's energy against the enthalpy of solution in the bulk, in 14 cases (H), rev-vdW-DF2 was off by a mean 0.11 eV (24% of their mean size), and by 21% in the changes between them, which met our mark. The first figure is 42% in RPBE, 52% in BEEF-vdW and 23% in r²SCAN+rVV10. For the face's state against the deepest, beside the enthalpy of segregation, in 15 cases (C, S, Si and H), rev-vdW-DF2 was off by a mean 0.29 eV (23% of their mean size), and by 56% in the changes between them, which missed our mark. The first figure is 25% in RPBE, 25% in BEEF-vdW and 30% in r²SCAN+rVV10. Those on a lattice site were off by 0.70 eV (50%) and 0.75 eV (79%), against measurements that we had marked beforehand as weak.", "For the barriers against measured ones, most of which are of diffusion in the bulk and were set beside the inner hop's, in 15 cases (C, H, N and O), rev-vdW-DF2 was off by a mean 0.24 eV (18% of their mean size), and by 34% in the changes between them, which missed our mark. The first figure is 17% in RPBE, 19% in BEEF-vdW and 19% in r²SCAN+rVV10.", "In random samples, the differences between a case's states and tops moved by a mean 0.01 eV (1% of their mean size) and at most 0.10 eV, in 174 cases, with two more k-points each way in rev-vdW-DF2. Lone atoms' formation energies then moved by a mean 0.01 eV (1% of their mean size) and at most 0.14 eV, in 171 cases. The Bader charges' grid wasn't tested.", "Our DFT code, a second code with its own datasets, differed on the energies between states and tops by a mean 0.02 eV (1% of their mean size) and at most 0.14 eV, in 122 cases, and in r²SCAN+rVV10 by a mean 0.02 eV (1% of their mean size) and at most 0.15 eV, in 122 cases. It didn't repeat the formation energies.", "On lattice sites, a larger slab moved those differences in rev-vdW-DF2 by a mean 0.11 eV (13% of their mean size) and at most 0.53 eV, in 18 cases, and the formation energies by a mean 0.09 eV (5% of their mean size) and at most 0.59 eV, in 20 cases.", "Between the atoms, a larger slab moved those differences in rev-vdW-DF2 by a mean 0.08 eV (4% of their mean size) and at most 0.37 eV, in 9 cases, and the formation energies by a mean 0.05 eV (4% of their mean size) and at most 0.20 eV, in 9 cases.", "With three times the starts, on the same potential, 1 of 119 states and 1 of 15 tops were new or over 0.05 eV lower."], "states": {"on the face": {"formation_energy_eV": {"from": "PH3 less 3/2 H2, in the gas", "rev-vdW-DF2": -0.24, "RPBE": 0.27, "BEEF-vdW": -0.03, "r²SCAN+rVV10": -0.23, "range": "0.51 eV, 265% of their mean size", "signs": "differ"}, "in_rev-vdW-DF2": {"depth_Å": -1.75, "height_over_the_clean_face's_outermost_atoms_Å": 1.58, "nearest_neighbours_Å": {"N": [1.75]}, "bader_charge_e": -0.05, "largest_move_of_a_film_atom_Å": 0.16, "strain_energy_of_the_film_without_its_guests_on_the_structures_mesh_eV": 0.39, "wavenumbers_cm-1": "122 123 421", "it_and_its_neighbours_Å": "P 0.00 0.00 1.58; N 0.00 0.00 -0.16"}}, "shallow": "No minimum was found that leaves the other atoms on their sites. DFT's starts there ended 4 with one of the film's atoms moved by over 1.5 Å. The lowest structure at that depth, with one of the film's atoms moved by over 1.5 Å, lies +5.50 eV from the state on the face, in rev-vdW-DF2 on the structures' mesh.", "deep": {"formation_energy_eV": {"from": "PH3 less 3/2 H2, in the gas", "rev-vdW-DF2": 8.65, "RPBE": 8.58, "BEEF-vdW": 8.36, "r²SCAN+rVV10": 9.04, "range": "0.68 eV, 8% of their mean size", "signs": "agree"}, "energy_over_that_on_the_face_eV": {"rev-vdW-DF2": 8.89, "RPBE": 8.31, "BEEF-vdW": 8.4, "r²SCAN+rVV10": 9.27, "range": "0.96 eV, 11% of their mean size", "signs": "agree"}, "in_rev-vdW-DF2": {"depth_Å": 3.4, "height_over_the_clean_face's_outermost_atoms_Å": -3.13, "nearest_neighbours_Å": {"N": [1.66, 2.01], "Ti": [2.12, 2.16, 2.51, 2.51, 2.61, 2.61]}, "bader_charge_e": 0.28, "largest_move_of_a_film_atom_Å": 0.92, "strain_energy_of_the_film_without_its_guests_on_the_structures_mesh_eV": 5.96, "wavenumbers_cm-1": "301 404 646", "it_and_its_neighbours_Å": "P 0.00 0.00 -3.13; N 0.00 0.88 -4.54; N 0.00 -1.17 -1.49; Ti 0.00 1.15 -1.35; Ti 0.00 -1.61 -4.57; Ti 2.01 -1.13 -2.15; Ti -2.01 -1.13 -2.15; Ti -2.21 0.85 -4.23; Ti 2.21 0.85 -4.23"}}}, "barriers": {"rates": "By transition-state theory for one atom, at kT/h over the highest in free energy of the top and the two states, with no tunnelling or count of equivalent paths. Only that atom vibrates, harmonically and as in rev-vdW-DF2, with modes under 50 cm⁻¹ raised to that. At a top it has the two modes across its own motion.", "°C": [200, 300, 400], "from the face to the deep state": {"route": "PET-MAD's route has 7 saddles, of which DFT tried the highest 1.", "inward": {"barrier_eV": {"rev-vdW-DF2": 9.35, "RPBE": 8.79, "BEEF-vdW": 8.88, "r²SCAN+rVV10": 9.75, "range": "0.96 eV, 10% of their mean size"}, "rev-vdW-DF2_zero_point_change_to_the_top_eV": 0.02, "rev-vdW-DF2_prefactor_at_300_°C_per_s": "1.2e+12", "log10_rate_constant_per_s": {"rev-vdW-DF2": [-87.7, -70.3, -58.1], "RPBE": [-81.7, -65.4, -53.9], "BEEF-vdW": [-82.7, -66.2, -54.6], "r²SCAN+rVV10": [-92.0, -73.9, -61.1], "range": [10.3, 8.5, 7.2]}}, "outward": {"no_single_barrier_or_rate": "On PET-MAD the route passes a minimum 3.7 eV under this state, at a depth of 2.1 Å, from which it has to climb 2.2 eV. If it is that deep, it would hold the atom, and the top's height wouldn't give the time that this way takes.", "top_over_this_state_eV": {"rev-vdW-DF2": 0.46, "RPBE": 0.48, "BEEF-vdW": 0.49, "r²SCAN+rVV10": 0.48, "range": "0.03 eV, 6% of their mean size"}}, "top_in_rev-vdW-DF2": {"depth_Å": 2.93, "height_over_the_clean_face's_outermost_atoms_Å": -2.75, "nearest_neighbours_Å": {"N": [1.69, 2.06], "Ti": [2.12, 2.14, 2.34, 2.34]}, "bader_charge_e": 0.19, "largest_move_of_a_film_atom_Å": 0.82, "strain_energy_of_the_film_without_its_guests_on_the_structures_mesh_eV": 5.54, "wavenumbers_cm-1": "357 621", "it_and_its_neighbours_Å": "P 0.00 0.00 -2.75; N 0.00 -0.96 -1.36; N 0.00 1.36 -4.30; Ti 0.01 -0.96 -4.64; Ti 0.01 1.81 -1.61; Ti -2.12 -0.66 -2.02; Ti 2.13 -0.66 -2.03"}, "minima_on_its_two_sides_in_rev-vdW-DF2": {"outer": {"is": "with one of the film's atoms moved by over 1.5 Å", "depth_Å": 2.17, "eV_against_the_top_on_the_structures_mesh": -2.32}, "inner": {"is": "deep", "depth_Å": 3.4, "eV_against_the_top_on_the_structures_mesh": -0.48}}}}, "doubts": ["Some of these results are doubtful; see the notes after them."], "notes_on_the_results": {"doubts": ["The deep state isn't the lowest that was found. A structure with one of the film's atoms moved by over 1.5 Å lies 1.84 eV lower, in rev-vdW-DF2 on the structures' mesh, and such structures weren't sought for themselves."]}, "run_times": ["rev-vdW-DF2 single points on a crystal at several volumes in VASP (2 atoms): 486 s on 16 vCPUs (AMD EPYC).", "RPBE single points on a crystal at several volumes in VASP (2 atoms): 38 s on 16 vCPUs (AMD EPYC).", "BEEF-vdW single points on a crystal at several volumes in VASP (2 atoms): 399 s on 16 vCPUs (AMD EPYC).", "r²SCAN+rVV10 single points on a crystal at several volumes in VASP (2 atoms): 128 s on 16 vCPUs (AMD EPYC).", "a search with the learned potential PET-MAD, 5 runs (96 to 97 atoms): 21 to 7,113 s each on 16 vCPUs (AMD EPYC, Intel Xeon).", "rev-vdW-DF2 relaxation of a slab in VASP, with the learned potential PET-MAD choosing the steps, 11 runs (96 to 97 atoms): 1,548 to 14,532 s each on 16 vCPUs (AMD EPYC, Intel Xeon).", "rev-vdW-DF2 single point on a slab in VASP, with Bader's charges by critic2, 4 runs (96 to 97 atoms): 1,007 to 1,769 s each on 16 vCPUs (AMD EPYC, Intel Xeon).", "RPBE, BEEF-vdW and r²SCAN+rVV10 single points on a slab in VASP, 4 runs (96 to 97 atoms): 4,025 to 6,830 s each on 16 vCPUs (AMD EPYC, Intel Xeon).", "rev-vdW-DF2 test for spin in VASP (96 atoms): 16,120 s on 16 vCPUs (AMD EPYC).", "rev-vdW-DF2 test for spin, force constants of a guest, and single point without it in VASP, 3 runs (97 atoms): 7,177 to 8,764 s each on 16 vCPUs (AMD EPYC).", "rev-vdW-DF2 search for a saddle in VASP, with the learned potential PET-MAD choosing the steps (97 atoms): 4,806 s on 16 vCPUs (Intel Xeon).", "rev-vdW-DF2 relaxations from a saddle's two sides in VASP, with the learned potential PET-MAD choosing the steps (97 atoms): 7,490 s on 16 vCPUs (Intel Xeon).", "rev-vdW-DF2 band between two minima in VASP, with the learned potential PET-MAD choosing the steps (97 atoms): 23,056 s on 32 vCPUs (AMD EPYC).", "rev-vdW-DF2 relaxation of a molecule, and its single points in four functionals, in VASP, 2 runs (2 to 4 atoms): 132 to 197 s each on 16 vCPUs (AMD EPYC)."]}